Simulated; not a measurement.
{"formula": "Ba7Ge3N2", "space_group": "Cmmm", "property": "relaxed structure and formation energy", "method": {"name": "r²SCAN", "program": "dft", "known_error": "On alloys and other crystals with few anions or none in our tests, it missed measured formation enthalpies by 0.05 eV per atom and volumes by 1.5% on average. Its competing phases and elements may have used any of our builds. Put on one zero, their energies agreed within 0.13 meV per atom in nine of ten, but about one magnetic run in fifty ended in another state."}, "notes": ["The hull is built from a list of measured and predicted phases of these elements, in the same method. Most of those were relaxed by a learned potential and then loosely by DFT, which in a few left the potential's cell as it was.", "The states at the Fermi level are averaged over about 0.1 eV.", "A label such as Ba1 counts that element's sites, in the structure's order.", "The formation energy is relative to bcc Ba, diamond Ge and N₂ molecules.", "Our list of phases has no other structure of this formula, so none was compared."], "values": {"formation_energy_eV_per_atom": -0.563, "energy_above_hull_meV_per_atom": 111, "cohesive_energy_eV_per_atom": 3.52, "band_gap_eV": 0.0, "states_at_fermi_level_per_eV_per_atom": 0.16, "unenhanced_sommerfeld_coefficient_mJ_per_K2_per_mol_of_atoms": 0.37, "density_g_per_cm3": 5.29, "volume_Å3_per_atom": 31.59, "magnetic_order": "none", "dimensions_of_bonding": 3, "is_polar": false, "nearest_neighbours_Å": {"Ba–N": 2.51, "Ge–Ge": 3.11, "Ba–Ge": 3.45}, "neighbours": {"Ba1": "2 N at 2.90 Å (180° apart), 4 Ba at 3.53 Å and 4 Ge at 3.79 Å", "Ba2": "1 N at 2.51 Å, 6 Ge (2 at 3.45 and 4 at 3.81 Å) and 4 Ba (2 at 3.53 and 2 at 3.70 Å)", "Ba3": "2 N at 2.63 Å (158° apart), 2 Ba at 3.53 Å and 2 Ge at 3.66 Å [2 more Ge at 4.35 Å]", "Ba4": "2 N at 2.77 Å (177° apart), 6 Ba (2 at 3.70 and 4 at 3.83 Å) and 4 Ge (2 at 3.80 and 2 at 3.93 Å) [1 more Ge at 4.51 Å]", "Ge1": "12 Ba (4 at 3.66, 4 at 3.79 and 4 at 3.93 Å) [cuboctahedron]", "Ge2": "2 Ge at 3.11 Å (113° apart) and 8 Ba (2 at 3.45, 2 at 3.80 and 4 at 3.81 Å) [2 more Ba at 4.35 Å]", "N": "6 Ba at 2.51 to 2.90 Å [NBa₆ octahedron, uneven bonds, angles 79 to 101°]"}, "lowest_mixture_of_other_formulas": [{"formula": "Ba2Ge", "space_group": "Pnma", "share_of_atoms": 0.476, "formation_energy_eV_per_atom": -0.64, "structure_is_from": "the Materials Project"}, {"formula": "Ba3Ge2N2", "space_group": "P2_1/m", "share_of_atoms": 0.32, "formation_energy_eV_per_atom": -0.759, "structure_is_from": "the Materials Project"}, {"formula": "Ba12N7", "space_group": "P2/m", "share_of_atoms": 0.204, "formation_energy_eV_per_atom": -0.624, "structure_is_from": "our own calculations"}], "energy_above_that_mixture_meV_per_atom": 111}, "structure": {"cell": {"a": 5.171, "b": 26.451, "c": 5.544}, "sites": [["Ba", "2a", 0, 0, 0], ["Ba", "4i", 0, 0.2046, 0], ["Ba", "4i", 0, 0.4094, 0], ["Ba", "4j", 0, 0.112, 0.5], ["Ge", "2c", 0.5, 0, 0.5], ["Ge", "4j", 0, 0.2825, 0.5], ["N", "4i", 0, 0.1095, 0]], "relaxed_in": "r²SCAN", "before_relaxation": {"source": "a guess, made by putting other elements into a known structure and scaling its cell", "space_group": "Cmmm", "cell": {"a": 5.327, "b": 26.32, "c": 5.55}, "sites": [["Ba", "2a", 0, 0, 0], ["Ba", "4i", 0, 0.2011, 0], ["Ba", "4i", 0, 0.4032, 0], ["Ba", "4j", 0, 0.1024, 0.5], ["Ge", "2c", 0.5, 0, 0.5], ["Ge", "4j", 0, 0.2893, 0.5], ["N", "4i", 0, 0.1071, 0]]}}, "notes_on_the_results": {"notes": ["DFT reaches this structure both by itself and after a learned potential has taken the relaxation's first steps. No distortion of lower symmetry was looked for, except any that an order of spins or orbitals brings, so the crystal may be unstable against one.", "No moments survive from a start with parallel spins.", "It has no gap, as the valence and conduction bands overlap, by at least 0.65 eV."]}, "run_times": {"relaxation_and_ground_state": ["The learned potential PET-MAD, first guess at the structure, which DFT may not use (12 atoms): 12 s on 4 vCPUs (AMD EPYC).", "r²SCAN single point, 4 runs (12 atoms): from 13 s (80 k-points, light settings) to 23 s (80 k-points, spin-polarised, light settings) on 4 vCPUs (AMD EPYC), summing to 76 s.", "r²SCAN single point (12 atoms, 240 k-points): 13 s on 16 vCPUs (AMD EPYC).", "r²SCAN relaxation (12 atoms, 100 k-points, 7 steps): 14 s on 16 vCPUs (AMD EPYC).", "r²SCAN relaxation (12 atoms, 40 k-points, 7 steps): 27 s on 4 vCPUs (AMD EPYC).", "r²SCAN single point with band energies, 3 runs (12 atoms, 189 k-points): from 9 s (bands at 11 k-points) to 23 s (bands at 376 k-points) on 16 vCPUs (AMD EPYC), summing to 46 s.", "r²SCAN single point with band energies (12 atoms, 189 k-points, bands at 7 k-points): 25 s on 4 vCPUs (AMD EPYC).", "Together these used 29 vCPU-minutes."]}}